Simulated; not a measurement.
{"formula": "CaInF3", "space_group": "R3m", "property": "refractive index and optical absorption", "method": {"name": "r²SCAN by independent particles, moved to HSE06's gap, without excitons, local fields, phonons or spin–orbit coupling", "program": "dft", "known_error": "In our tests on 54 crystals with direct gaps over 1.2 eV, it missed the refractive index measured below the gap by 3% on average, while Abbe numbers were about a quarter too high, and absorption near the edge was often only half the measured."}, "notes": ["The onsets share the error of HSE06's gap. In our tests on 31 oxides and halides of Zn, Cd, Ga, In, Ge, Sn or Sb, HSE06's gap was nearly always narrower than the measured one, by 0.55 eV on average.", "Coordinates of k are in the reciprocal axes of the conventional cell.", "The remaining notes are on the crystal's structure and ground state.", "The gap of a halide in r²SCAN is typically 25 to 35% too narrow, by our tests."], "structure": {"cell": {"a": 6.429, "c": 7.362}, "sites": [["Ca", "3a", 0, 0, 0], ["In", "3a", 0, 0, 0.4591], ["F", "9b", 0.188, 0.812, 0.8898]], "relaxed_in": "r²SCAN", "starting_structure": "a calculated one from the Alexandria database"}, "values": {"refractive_index_at_long_wavelengths": 1.77, "electronic_permittivity": 3.13, "refractive_index_at_589_nm": 1.83, "refractive_index_at_589_nm_by_polarisation": {"across c": 1.83, "along c": 1.82}, "birefringence_at_long_wavelengths": 0.005, "birefringence_at_589_nm": 0.011, "abbe_number": 17, "onset_of_direct_absorption_at_1_per_μm_eV": 4.38, "onset_above_band_gap_eV": 0.42, "onset_of_direct_absorption_at_10_per_μm_eV": 4.43, "direct_absorption_at_589_nm_per_μm": 0, "efficiency_of_an_ideal_solar_cell_0.5_μm_thick_by_direct_absorption_percent": 0.0}, "ground_state": {"method": "r²SCAN", "program": "dft", "energy_above_hull_meV_per_atom": 104, "magnetic_order": "none"}, "notes_on_the_results": {"notes": ["Every transition is moved up by 0.58 eV, which makes the least direct gap 4.38 eV, as in HSE06. The band gap in HSE06 is 3.95 eV, and without phonons nothing is absorbed between the two.", "The transition across r²SCAN's least direct gap, at the zone-boundary point k = (0.5, 0, 0.5), is allowed: its Kane energy 2|p|²/m is 3.62 eV, as a mean over polarisations (3.4 across c and 4.2 along c).", "Up to 11 eV, the mean ε₂, smoothed by 0.1 eV, has peaks of 5.0 at 5.0 eV, 2.5 at 6.8 eV, 1.9 at 9.0 eV and 1.5 at 10.5 eV."]}, "run_times": {"this_property": ["HSE06 single point with band energies (5 atoms, 54 k-points, bands at 3 k-points): 9 s on 16 vCPUs (AMD EPYC).", "r²SCAN single point with independent-particle optics (5 atoms, 196 k-points, 98-point k-mesh for the optics, 46 bands, k·p interpolation between the k-points): 19 s on 4 vCPUs (AMD EPYC).", "r²SCAN single point with independent-particle optics (5 atoms, 196 k-points, 1 k-point for the optics, 16 empty bands): 8 s on 4 vCPUs (AMD EPYC).", "Together these used 4.2 vCPU-minutes."]}}